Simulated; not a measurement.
{"formula": "BaLaBiNiO6", "space_group": "P1", "property": "relaxed structure and formation energy", "method": {"name": "r²SCAN+U (U = 2.4 eV on Ni)", "program": "dft", "known_error": "On oxides and halides with a U in our tests, it missed measured formation enthalpies by 0.03 eV per atom and volumes by 1% on average. Its competing phases and elements may have used one too. Put on one zero, their energies agreed within 0.13 meV per atom in nine of ten, but about one magnetic run in fifty ended in another state."}, "notes": ["A learned potential took the relaxation's first steps, and DFT finished it. No distortion of lower symmetry was looked for, except any that an order of spins or orbitals brings, so the crystal may be unstable against one.", "The values with spin–orbit coupling rest on a further run, with no atom moved and the spins started along c. All the others leave it out. In our tests on four compounds of Pb, formation energies lay 0.12 eV per atom below measured enthalpies on average without the coupling, and 0.03 below with it.", "The hull is built from a list of measured and predicted phases of these elements, in the same method. Most of those were relaxed by a learned potential and then loosely by DFT, which in a few left the potential's cell as it was.", "The energies of the metals with a U, and of O₂, F₂ and Cl₂, each have a shift that is fitted to measured formation enthalpies.", "A label such as O1 counts that element's sites, in the structure's order.", "Our list of phases has no other structure of this formula, so none was compared.", "Its gap is called direct or indirect in the zone of the magnetic cell, which is twice as large as the crystal's primitive cell and folds its bands.", "In our tests on oxides of divalent Mn or Ni, the gap in r²SCAN with a U was mostly too narrow, by up to 1.8 eV.", "r²SCAN+U can choose the wrong magnetic order, or give one to a crystal that really has none."], "caution": "Some of these results are doubtful; see the notes after them.", "structure": {"cell": {"a": 5.783, "b": 5.785, "c": 5.802, "alpha": 119.53, "beta": 119.63, "gamma": 90.36}, "sites": [["Ba", "1a", 0, 0, 0], ["La", "1a", 0.4877, 0.5181, 0.0034], ["Bi", "1a", 0.7516, 0.2515, 0.5027], ["Ni", "1a", 0.2499, 0.7521, 0.5026], ["O", "1a", 0.0493, 0.4485, 0.4939], ["O", "1a", 0.0517, 0.5197, 0.0062], ["O", "1a", 0.4772, 0.9534, 0.9995], ["O", "1a", 0.4914, 0.0972, 0.5899], ["O", "1a", 0.5337, 0.5333, 0.4648], ["O", "1a", 0.9302, 0.9258, 0.462]], "relaxed_in": "r²SCAN+U (U = 2.4 eV on Ni)", "before_relaxation": {"source": "a calculated one from the Alexandria database", "space_group": "Cm", "cell": {"a": 10.16, "b": 5.874, "c": 5.907, "beta": 125.24}, "sites": [["Ba", "2a", 0, 0, 0], ["La", "2a", 0.4974, 0, 0.473], ["Bi", "2a", 0.2486, 0, 0.7442], ["Ni", "2a", 0.7501, 0, 0.244], ["O", "2a", 0.4991, 0, 0.8874], ["O", "2a", 0.9975, 0, 0.5564], ["O", "4b", 0.2015, 0.2724, 0.4654], ["O", "4b", 0.3, 0.2345, 0.0673]]}}, "values": {"formation_energy_eV_per_atom": -2.248, "energy_above_hull_meV_per_atom": 33, "band_gap_eV": 1.22, "gap_is_direct": true, "least_direct_gap_eV": 1.22, "density_g_per_cm3": 7.67, "volume_Å3_per_atom": 13.85, "magnetic_order": "antiferromagnetic", "kind_of_order_is_decided_in_this_method": true, "net_moment_μB_per_formula_unit": 0.0, "formation_energy_with_spin_orbit_eV_per_atom": -2.202, "band_gap_with_spin_orbit_eV": 1.24, "dimensions_of_bonding": 3, "is_polar": true, "nearest_neighbours_Å": {"Ni–O": 2.06, "Bi–O": 2.09, "La–O": 2.45, "Ba–O": 2.62}, "neighbours": {"Ba": "11 O at 2.62 to 3.12 Å [1 more O at 3.24 Å]", "La": "12 O (6 at 2.45 to 2.59 and 6 at 3.25 to 3.39 Å) [distorted LaO₁₂ cuboctahedron]", "Bi": "6 O at 2.09 to 2.12 Å [BiO₆ octahedron, angles 81 to 96°]", "Ni": "6 O (1 at 2.06, 3 at 2.08 and 2 at 2.11 Å) [NiO₆ octahedron, angles 80 to 96°]", "O1": "1 Ni at 2.06 Å, 1 Bi at 2.09 Å (Ni–O–Bi 157°), 1 La at 2.59 Å and 1 Ba at 2.62 Å", "O2 and O3": "1 Ni at 2.08 Å, 1 Bi at 2.11 Å (Ni–O–Bi 164°), 2 La (1 at 2.53 and 1 at 3.25 to 3.26 Å) and 2 Ba at 2.78 to 3.03 Å", "O4": "1 Ni at 2.11 Å, 1 Bi at 2.12 Å (Ni–O–Bi 149°), 1 La at 2.45 Å and 2 Ba at 2.93 and 3.01 Å", "O5 and O6": "1 Bi at 2.10 to 2.12 Å, 1 Ni at 2.08 to 2.11 Å (Bi–O–Ni 154 to 156°), 1 La at 2.49 to 2.51 Å and 2 Ba (1 at 2.74 to 2.75 and 1 at 3.12 Å)"}, "shortest_distances_of_other_pairs_Å": {"La–Ni": 3.48, "La–Bi": 3.49, "Ba–Ni": 3.54, "Ba–Bi": 3.55, "Ba–La": 3.98}, "lowest_mixture_of_other_formulas": [{"formula": "BaBiO3", "space_group": "C2/m", "share_of_atoms": 0.5, "formation_energy_eV_per_atom": -2.083, "structure_is_from": "the Materials Project"}, {"formula": "LaNiO3", "space_group": "R-3c", "share_of_atoms": 0.5, "formation_energy_eV_per_atom": -2.478, "structure_is_from": "the Materials Project"}], "energy_above_that_mixture_meV_per_atom": 33}, "notes_on_the_results": {"notes": ["The crystal's relaxation began in space group Cm with 10 atoms in the primitive cell, and didn't keep that symmetry.", "Through its 11 O, Ba shares faces with 6 La, 3 Bi and 3 Ni, edges with 1 Bi and 1 Ni, and corners with 10 Ba. Through its 12 O, La shares faces with 6 Ba, 4 Bi and 4 Ni, and corners with 12 La. Through its 6 O, Bi shares faces with 3 Ba and 4 La, an edge with 1 Ba, and corners with 6 Ni. Through its 6 O, Ni shares faces with 3 Ba and 4 La, an edge with 1 Ba, and corners with 6 Bi.", "The formation energy is relative to bcc Ba, double hcp La, rhombohedral Bi, Ni's fitted energy and O₂'s fitted energy.", "Occupations of the d shells' natural orbitals, out of 1 for each spin, with U = 2.4 eV on Ni: Ni, majority 1.00 × 3, 0.98 × 2 and minority 1.00, 0.99 × 2, 0.14 × 2."]}, "run_times": {"relaxation_and_ground_state": ["The learned potential PET-OMat, first guess at the structure, which DFT may not use (10 atoms): 12 s on 4 vCPUs (AMD EPYC).", "r²SCAN+U single point, 11 runs: from 12 s (10 atoms, 48 k-points, light settings) to 27 s (20 atoms, 24 k-points, spin-polarised, light settings) on 4 vCPUs (AMD EPYC), summing to 4.1 min.", "r²SCAN+U single point, 3 runs (spin-polarised): from 22 s (10 atoms, 300 k-points) to 73 s (20 atoms, 150 k-points) on 16 vCPUs (AMD EPYC), summing to 2.2 min.", "r²SCAN+U relaxation, 3 runs (spin-polarised): from 23 s (10 atoms, 5×5×5 k-mesh, 6 steps) to 38 s (20 atoms, 36 k-points, 7 steps) on 16 vCPUs (AMD EPYC), summing to 93 s.", "r²SCAN+U single point with band energies, 3 runs (20 atoms, spin-polarised): from 18 s (24 k-points, bands at 14 k-points) to 74 s (150 k-points, bands at 131 k-points) on 16 vCPUs (AMD EPYC), summing to 2.3 min.", "r²SCAN+U+SOC single point with band energies (20 atoms, 24 k-points, bands at 14 k-points): 2.3 min on 16 vCPUs (AMD EPYC).", "Together these used 2.5 vCPU-hours."]}}